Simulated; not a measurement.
{"formula": "CsLaGeSe4", "space_group": "P2_1", "property": "spin–orbit splittings at the band edges", "method": {"name": "r²SCAN with spin–orbit coupling", "program": "dft", "known_error": "In our tests on 11 semiconductors with no atom heavier than tellurium, r²SCAN's split-off energies were typically 5% under the measured ones (in Carrier and Wei, arXiv:cond-mat/0403409), while its gaps are usually too narrow, and its spin splittings have had only one test against measurement (Sakano et al., arXiv:1205.3005)."}, "notes": ["The bands, and so the gap, were made self-consistent with spin–orbit coupling, with no atom moved.", "Coordinates of k are in the reciprocal axes of the conventional cell.", "The remaining notes are on the crystal's structure and ground state.", "The gap in r²SCAN+rVV10 is typically 20 to 30% too narrow, by our tests."], "structure": {"cell": {"a": 6.832, "b": 7.13, "c": 9.756, "beta": 109.78}, "sites": [["Cs", "2a", 0.2409, 0, 0.4368], ["La", "2a", 0.2668, 0.982, 0.9499], ["Ge", "2a", 0.2972, 0.5133, 0.177], ["Se", "2a", 0.0845, 0.5603, 0.9327], ["Se", "2a", 0.1038, 0.509, 0.3329], ["Se", "2a", 0.4567, 0.2586, 0.7806], ["Se", "2a", 0.5025, 0.2406, 0.207]], "relaxed_in": "r²SCAN+rVV10", "starting_structure": "a calculated one from the Open Quantum Materials Database"}, "values": {"r²SCAN_gap_without_the_coupling_eV": 2.07, "r²SCAN_gap_with_the_coupling_eV": 2.0, "valence_top_at": "near k = (0.04, 0, 0)", "conduction_bottom_at": "zone-boundary point k = (0.5, 0, 0)", "valence_spin_splitting_meV": 14, "valence_spin_splitting_coefficient_α_eV_Å": 0.2, "conduction_spin_splitting_meV": 0, "conduction_spin_splitting_coefficient_α_eV_Å": "under 0.05"}, "ground_state": {"method": "r²SCAN+rVV10", "program": "dft", "energy_above_hull_meV_per_atom": 0, "magnetic_order": "none"}, "notes_on_the_results": {"notes": ["Without the coupling, neither edge is a threefold level that lies clear of the other bands, so no split-off energy is given.", "Spins at the valence edge: the band's two branches lie 14 meV apart. The edge lies 0.041 Å⁻¹ from Γ, where time reversal makes them meet, and 2.4 meV higher than the band there. Near Γ they part by 2αk, with a linear coefficient α of 0.20 eV Å roughly along [1 0 0] and next to nothing across it. The spins keep mostly to one axis, roughly along [2 0 3]. Their component along it makes up 100% of their squared length, with each direction of k weighted by its splitting squared. Rashba's pattern makes up 55% of the spins' squared length, with the same weights.", "Spins at the conduction edge: the band's two branches lie within 1 meV of each other. Near the zone-boundary point k = (0.5, 0, 0) they have no splitting that is linear in k, or one with a coefficient under 0.05 eV Å. The fit gives about 0.045, which is too small to be resolved here."]}, "run_times": {"this_property": ["r²SCAN single point (14 atoms, 24 k-points): 26 s on 4 vCPUs (Intel Xeon).", "r²SCAN single point (14 atoms, 90 k-points): 19 s on 16 vCPUs (Intel Xeon).", "r²SCAN single point with band energies (14 atoms, 24 k-points, bands at 75 k-points): 23 s on 16 vCPUs (Intel Xeon).", "r²SCAN single point with band energies (14 atoms, 24 k-points, bands at 26 k-points): 59 s on 4 vCPUs (Intel Xeon).", "r²SCAN+SOC single point with band energies (14 atoms, 24 k-points, with a search for the band edges over many further k-points): 2.1 min on 16 vCPUs (Intel Xeon).", "Together these used 50 vCPU-minutes."]}}